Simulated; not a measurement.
{"formula": "Ba4Pd3NbO12", "space_group": "R-3m", "property": "electric field gradients and quadrupole couplings", "method": {"name": "r²SCAN", "program": "dft", "known_error": "In our tests on 74 crystals, none a known magnet or with a U, 83 quadrupole couplings lay typically 10% from the measured ones, but small ones can be far off, and in four salts with nearly degenerate d orbitals Fe's Mössbauer splittings were mostly 1.6 to 3 times too large."}, "notes": ["The gradients are for atoms at rest. Vzz is the tensor's principal value of largest size. A coupling is the size of eQVzz/h, for the isotope's tabulated quadrupole moment Q (Stone, IAEA, INDC(NDS)-0833, 2021). A site's number counts its element's sites in the structure's order.", "The gradients are those of the magnetic state, whose order, uneven filling of the orbitals or slight distortion can give a site a gradient or an asymmetry that the structure's symmetry forbids. Where it makes a site's atoms differ, the largest is given. An NQR line leaves out the hyperfine field of that order, which would split it.", "The remaining notes are on the crystal's structure and ground state.", "Without a U, r²SCAN can turn an insulating oxide or halide with moments into a metal.", "r²SCAN can give a metal moments that are too large, or that the real one lacks, and can choose the wrong order."], "caution": "Some of these results are doubtful; see the notes after them.", "values": {"sites": {"Ba1": {"Vzz_1e21_V_per_m2": 3.96, "asymmetry": 0.0, "isotope": "137Ba", "quadrupole_coupling_size_MHz": 22.6, "highest_NQR_line_MHz": 11.3}, "Ba2": {"Vzz_1e21_V_per_m2": 8.89, "asymmetry": 0.0, "isotope": "137Ba", "quadrupole_coupling_size_MHz": 50.7, "highest_NQR_line_MHz": 25.4}, "Pd1": {"Vzz_1e21_V_per_m2": null}, "Pd2": {"Vzz_1e21_V_per_m2": null}, "Nb": {"Vzz_1e21_V_per_m2": 1.72, "asymmetry": 0.0, "Vzz_axis": "along c", "isotope": "93Nb", "quadrupole_coupling_size_MHz": 13.3, "highest_NQR_line_MHz": 2.22}, "O1": {"Vzz_1e21_V_per_m2": -12.9, "asymmetry": 0.08, "isotope": "17O", "quadrupole_coupling_size_MHz": 8.0, "highest_NQR_line_MHz": 2.4}, "O2": {"Vzz_1e21_V_per_m2": 9.24, "asymmetry": 0.03, "isotope": "17O", "quadrupole_coupling_size_MHz": 5.72, "highest_NQR_line_MHz": 1.71}}}, "structure": {"cell": {"a": 5.772, "c": 29.357}, "sites": [["Ba", "6c", 0, 0, 0.2135], ["Ba", "6c", 0, 0, 0.3725], ["Pd", "3a", 0, 0, 0], ["Pd", "6c", 0, 0, 0.0903], ["Nb", "3b", 0, 0, 0.5], ["O", "18h", 0.1542, 0.8458, 0.956], ["O", "18h", 0.162, 0.838, 0.5385]], "relaxed_in": "r²SCAN", "starting_structure": "a guess, made by putting other elements into another crystal's structure, and relaxing or resizing it with learned potentials"}, "ground_state": {"method": "r²SCAN", "program": "dft", "energy_above_hull_meV_per_atom": 25, "magnetic_order": "ferromagnetic", "kind_of_order_is_decided_in_this_method": false}, "notes_on_the_results": {"notes": ["In 10²¹ V/m², Vzz comes out as +1.36 (asymmetry 0.00) at Pd1 and +1.14 (asymmetry 0.00) at Pd2. That isn't given as a value, since it's what is left of large parts that cancel, on which our codes have disagreed.", "By Löwdin's projections, Nb's d orbitals hold 3.16 electrons, and dxy + dx²−y² − (dxz + dyz)/2 − dz² is +0.01, with z along the axis of Vzz. These counts move charge from anions to cations, so they compare only between sites with like neighbours, and to about 0.03 electron. A positive imbalance makes Vzz more positive, but uneven p orbitals, which aren't counted, often outweigh it.", "At Ba1, Ba2, O1 and O2, a coarser mesh of k-points may change the gradient by up to a quarter, or by 0.04 × 10²¹ V/m² where it is small.", "The remaining notes are on the crystal's structure and ground state.", "The magnetic order is undecided, since the lowest states are too close to rank with confidence.", "The Pd ions lie on a symmetry axis and, by a rough count from the net moment, may have their d level partly filled, and no run started from a Jahn–Teller distortion that alternates from ion to ion. So r²SCAN could have missed a gap that needs such a distortion, or an order of the orbitals or charges.", "The ground state's Fermi level lies about 0.2 eV above a gap of about 1.3 eV, with 1 electron between them for every 20 atoms."]}, "run_times": {"this_property": ["r²SCAN single point with electric field gradients, 2 runs (20 atoms, spin-polarised): 31 s (392 k-points) and 54 s (864 k-points) on 16 vCPUs (AMD EPYC).", "r²SCAN single point (20 atoms, 392 k-points, spin-polarised): 22 s on 16 vCPUs (AMD EPYC).", "Together these used 29 vCPU-minutes."]}}